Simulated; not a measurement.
{"formula": "Sc2Mg6Zr", "space_group": "P6/mmm", "property": "electric field gradients and quadrupole couplings", "method": {"name": "r²SCAN", "program": "dft", "known_error": "In our tests on 74 crystals, 83 quadrupole couplings of various elements lay typically 10% from the measured ones, and within 25% four times in five, though small ones can be far off."}, "notes": ["The gradients are for atoms at rest. Vzz is the tensor's principal value of largest size. A coupling is the size of eQVzz/h, for the isotope's tabulated quadrupole moment Q (Stone, IAEA, INDC(NDS)-0833, 2021)."], "caution": "Some of these results are doubtful; see the notes after them.", "values": {"sites": {"Sc": {"Vzz_1e21_V_per_m2": -2.88, "asymmetry": 0.0, "Vzz_axis": "along c (towards a neighbouring Sc)", "isotope": "45Sc", "quadrupole_coupling_size_MHz": 15.3, "highest_NQR_line_MHz": 3.28}, "Mg": {"Vzz_1e21_V_per_m2": 1.12, "asymmetry": 0.34, "isotope": "25Mg", "quadrupole_coupling_size_MHz": 5.38, "highest_NQR_line_MHz": 1.58}, "Zr": {"Vzz_1e21_V_per_m2": -4.41, "asymmetry": 0.0, "isotope": "91Zr", "quadrupole_coupling_size_MHz": 18.7, "highest_NQR_line_MHz": 5.62}}}, "structure": {"cell": {"a": 8.715, "c": 3.138}, "sites": [["Sc", "2c", "1/3", "2/3", 0], ["Mg", "6k", 0.3323, 0, 0.5], ["Zr", "1a", 0, 0, 0]], "relaxed_in": "r²SCAN", "starting_structure": "a calculated one from the Alexandria database"}, "ground_state": {"method": "r²SCAN", "program": "dft", "energy_above_hull_meV_per_atom": 62, "magnetic_order": "none"}, "notes_on_the_results": {"notes": ["At Mg and Zr, a coarser mesh of k-points may change the gradient by up to a quarter, or by 0.04 × 10²¹ V/m² where it is small."]}, "run_times": {"this_property": ["r²SCAN single point with electric field gradients (9 atoms, 2,600 k-points): 16 s on 16 vCPUs (AMD EPYC).", "r²SCAN single point with electric field gradients (9 atoms, 1,280 k-points): 19 s on 4 vCPUs (AMD EPYC).", "Together these used 5.5 vCPU-minutes."]}}